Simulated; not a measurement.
{"material": "amorphous Zr₀.₇Er₀.₃O₁.₈₅ on 4H-SiC", "family": "amorphous insulators on GaN and silicon carbide", "design": {"channel": "4H-SiC", "host": "Zr", "guest": "Er", "share": 0.3, "nitrogen": 0}, "what": "one periodic stack of amorphous Zr₀.₇Er₀.₃O₁.₈₅ and 4H-SiC(0001), with two interfaces", "formula": "Er10Zr23C120H24O73Si120", "method": "Quenched from the melt with the learned potential PET-MAD, and partly relaxed in r²SCAN (our DFT code) with the channel's inner planes held. The barriers use this stack's line-up, HSE06 edges for the channel, and dielectric-dependent PBE0 edges for the vibrating glass. The channel is two mirrored halves, whose backs are capped with hydrogen and face each other across a gap.", "check_against_measurements": {"summary": "Barriers for holes were compared with 18 photoemission values from three groups, mostly of simple oxides on GaN. A change of insulator within one group's values was 0.63 eV off, against 1.03 eV for predicting no change, but among the metal oxides alone it was hardly better than predicting no change. Barriers for electrons failed the same check (1.6 eV off, no better than no change), and oxynitrides, the interface's own dipole and the other properties are unchecked.", "properties": {"barrier for holes": {"bar": "missed, with an error in a change of 0.63 eV, where 0.5 was allowed and predicting no change gives 1.03", "least_change_taken_as_resolved": "0.65 eV"}}, "failed": {"barrier for electrons": "an error in a change of 1.63 eV, against a bar of 0.50 and 1.60 for predicting no change"}}, "known_limit": "Against 12 measured cases on GaN and SiC, ten of this method's conduction edges were within about 0.8 eV, as often high as low. MgO's was about 3 eV too low, and that of an oxide of Al and Ti 1.5 eV too high. So a change in the barrier for electrons between insulators was no better than predicting none. Where our DFT code holds a lanthanide's 4f shell in the core, it uses pslibrary's PAW files with an added f projector. That projector was set by agreement with VASP, so a repeat in VASP isn't wholly independent.", "caveats": ["The learned potential treated Er as Y. DFT has Er with its 4f shell in the core, so the edges leave out any 4f levels.", "By our own rule, a cell is partly crystallised if its cations' strongest Bragg peak is over half a perfect crystal's. Glassy ones have 0.15 to 0.4 of it, and some lie between.", "The hybrid's gaps of these glasses can miss those of real films by about 2 eV either way. Silica's is 9.9 eV against a measured 8.9 (Afanas'ev and Stesmans, 2000), and MgO's barriers on GaN are 2.3 eV for holes and 0.1 for electrons, against a measured 1.2 and 2.8 (Supardan and colleagues, 2019)."], "quench_ps": 13.8, "partly_crystallised": false, "strongest_bragg_peak_of_the_cations": 0.238, "barriers_ev": {"electrons": 0.961, "holes": 1.676}, "r2scan_gap_at_one_k_point_ev": 1.886, "largest_force_left_ev_angstrom": 0.037, "structure_from_learned_potential": {"lattice_angstrom": [[9.228, 5.328, 0.0], [-9.228, 5.328, 0.0], [0.0, 0.0, 44.375]], "sites_fractional": [["Si", 0.9985, 0.5043, 0.6185], ["Si", 0.1661, 0.838, 0.6167], ["Si", 0.0014, 0.0063, 0.6168], ["Si", 0.1662, 0.336, 0.6189], ["Si", 0.3347, 0.6723, 0.6183], ["Si", 0.3325, 0.1727, 0.6178], ["Si", 0.4991, 0.506, 0.6185], ["Si", 0.6645, 0.8351, 0.6177], ["Si", 0.4995, 0.0047, 0.6172], ["Si", 0.6641, 0.3374, 0.6182], ["Si", 0.8331, 0.6711, 0.6173], ["Si", 0.831, 0.1756, 0.6176], ["C", 0.1666, 0.6698, 0.6039], ["C", 0.3327, 0.0053, 0.6034], ["C", 0.167, 0.1712, 0.6031], ["C", 0.3328, 0.5043, 0.6042], ["C", 0.4999, 0.8369, 0.6034], ["C", 0.4994, 0.3389, 0.6041], ["C", 0.6656, 0.6698, 0.6036], ["C", 0.8317, 0.0051, 0.6046], ["C", 0.6648, 0.172, 0.6033], ["C", 0.8318, 0.5023, 0.6038], ["C", 0.9996, 0.838, 0.6031], ["C", 0.0002, 0.3382, 0.604], ["Si", 0.1666, 0.6668, 0.5611], ["Si", 0.3331, 0.001, 0.5609], ["Si", 0.1669, 0.1675, 0.5608], ["Si", 0.3332, 0.5007, 0.5613], ["Si", 0.4998, 0.8336, 0.5609], ["Si", 0.4999, 0.3344, 0.5612], ["Si", 0.6661, 0.6669, 0.561], ["Si", 0.8329, 0.0009, 0.5612], ["Si", 0.6664, 0.1678, 0.5608], ["Si", 0.833, 0.5, 0.5611], ["Si", 0.0, 0.8341, 0.5607], ["Si", 0.0002, 0.3343, 0.5612], ["C", 0.1667, 0.5, 0.5468], ["C", 0.3333, 0.8333, 0.5468], ["C", 0.1667, 1.0, 0.5468], ["C", 0.3333, 0.3333, 0.5468], ["C", 0.5, 0.6667, 0.5468], ["C", 0.5, 0.1667, 0.5468], ["C", 0.6667, 0.5, 0.5468], ["C", 0.8333, 0.8333, 0.5468], ["C", 0.6667, 1.0, 0.5468], ["C", 0.8333, 0.3333, 0.5468], ["C", 0.0, 0.6667, 0.5468], ["C", 0.0, 0.1667, 0.5468], ["Si", 0.1667, 0.5, 0.5041], ["Si", 0.3333, 0.8333, 0.5041], ["Si", 0.1667, 1.0, 0.5041], ["Si", 0.3333, 0.3333, 0.5041], ["Si", 0.5, 0.6667, 0.5041], ["Si", 0.5, 0.1667, 0.5041], ["Si", 0.6667, 0.5, 0.5041], ["Si", 0.8333, 0.8333, 0.5041], ["Si", 0.6667, 1.0, 0.5041], ["Si", 0.8333, 0.3333, 0.5041], ["Si", 0.0, 0.6667, 0.5041], ["Si", 0.0, 0.1667, 0.5041], ["C", 0.1667, 0.6667, 0.4899], ["C", 0.3333, 0.0, 0.4899], ["C", 0.1667, 0.1667, 0.4899], ["C", 0.3333, 0.5, 0.4899], ["C", 0.5, 0.8333, 0.4899], ["C", 0.5, 0.3333, 0.4899], ["C", 0.6667, 0.6667, 0.4899], ["C", 0.8333, 0.0, 0.4899], ["C", 0.6667, 0.1667, 0.4899], ["C", 0.8333, 0.5, 0.4899], ["C", 0.0, 0.8333, 0.4899], ["C", 0.0, 0.3333, 0.4899], ["Si", 0.1667, 0.6667, 0.4473], ["Si", 0.3333, 0.0, 0.4473], ["Si", 0.1667, 0.1667, 0.4473], ["Si", 0.3333, 0.5, 0.4473], ["Si", 0.5, 0.8333, 0.4473], ["Si", 0.5, 0.3333, 0.4473], ["Si", 0.6667, 0.6667, 0.4473], ["Si", 0.8333, 0.0, 0.4473], ["Si", 0.6667, 0.1667, 0.4473], ["Si", 0.8333, 0.5, 0.4473], ["Si", 0.0, 0.8333, 0.4473], ["Si", 0.0, 0.3333, 0.4473], ["C", 1.0, 0.5, 0.4333], ["C", 0.1667, 0.8333, 0.4333], ["C", 0.0, 0.0, 0.4333], ["C", 0.1667, 0.3333, 0.4333], ["C", 0.3333, 0.6667, 0.4333], ["C", 0.3333, 0.1667, 0.4333], ["C", 0.5, 0.5, 0.4333], ["C", 0.6667, 0.8333, 0.4333], ["C", 0.5, 1.0, 0.4333], ["C", 0.6667, 0.3333, 0.4333], ["C", 0.8333, 0.6667, 0.4333], ["C", 0.8333, 0.1667, 0.4333], ["Si", 1.0, 0.5, 0.3906], ["Si", 0.1667, 0.8333, 0.3906], ["Si", 0.0, 0.0, 0.3906], ["Si", 0.1667, 0.3333, 0.3906], ["Si", 0.3333, 0.6667, 0.3906], ["Si", 0.3333, 0.1667, 0.3906], ["Si", 0.5, 0.5, 0.3906], ["Si", 0.6667, 0.8333, 0.3906], ["Si", 0.5, 1.0, 0.3906], ["Si", 0.6667, 0.3333, 0.3906], ["Si", 0.8333, 0.6667, 0.3906], ["Si", 0.8333, 0.1667, 0.3906], ["C", 0.1667, 0.6667, 0.3764], ["C", 0.3333, 0.0, 0.3764], ["C", 0.1667, 0.1667, 0.3764], ["C", 0.3333, 0.5, 0.3764], ["C", 0.5, 0.8333, 0.3764], ["C", 0.5, 0.3333, 0.3764], ["C", 0.6667, 0.6667, 0.3764], ["C", 0.8333, 0.0, 0.3764], ["C", 0.6667, 0.1667, 0.3764], ["C", 0.8333, 0.5, 0.3764], ["C", 0.0, 0.8333, 0.3764], ["C", 0.0, 0.3333, 0.3764], ["H", 0.1667, 0.6667, 0.3523], ["H", 0.3333, 0.0, 0.3523], ["H", 0.1667, 0.1667, 0.3523], ["H", 0.3333, 0.5, 0.3523], ["H", 0.5, 0.8333, 0.3523], ["H", 0.5, 0.3333, 0.3523], ["H", 0.6667, 0.6667, 0.3523], ["H", 0.8333, 0.0, 0.3523], ["H", 0.6667, 0.1667, 0.3523], ["H", 0.8333, 0.5, 0.3523], ["H", 0.0, 0.8333, 0.3523], ["H", 0.0, 0.3333, 0.3523], ["Si", 0.0068, 0.5013, 0.9986], ["Si", 0.1714, 0.831, 0.9975], ["Si", 0.0017, 0.0014, 0.9987], ["Si", 0.1664, 0.3327, 0.9995], ["Si", 0.3351, 0.6676, 0.0009], ["Si", 0.3378, 0.1673, 0.9975], ["Si", 0.4987, 0.4985, 0.0015], ["Si", 0.6683, 0.8355, 0.9999], ["Si", 0.5041, 0.0026, 0.9976], ["Si", 0.6686, 0.3279, 0.0001], ["Si", 0.8342, 0.6659, 0.0078], ["Si", 0.8353, 0.1666, 0.0005], ["C", 0.1682, 0.6671, 0.0142], ["C", 0.3353, 0.9998, 0.0125], ["C", 0.1697, 0.1663, 0.013], ["C", 0.3327, 0.4989, 0.0146], ["C", 0.5021, 0.8357, 0.0138], ["C", 0.5031, 0.3329, 0.0136], ["C", 0.6673, 0.667, 0.0147], ["C", 0.8359, 0.9998, 0.014], ["C", 0.6685, 0.1647, 0.0145], ["C", 0.836, 0.4987, 0.0131], ["C", 0.0031, 0.8339, 0.0125], ["C", 0.001, 0.3339, 0.0142], ["Si", 0.1674, 0.667, 0.0565], ["Si", 0.334, 0.9999, 0.0557], ["Si", 0.1674, 0.1668, 0.056], ["Si", 0.3324, 0.4992, 0.0569], ["Si", 0.5002, 0.8346, 0.0564], ["Si", 0.4997, 0.3322, 0.0565], ["Si", 0.6663, 0.6669, 0.0578], ["Si", 0.8339, 0.0005, 0.0566], ["Si", 0.6662, 0.1655, 0.0567], ["Si", 0.8338, 0.499, 0.0572], ["Si", 0.0017, 0.8346, 0.0569], ["Si", 0.0006, 0.3336, 0.0566], ["C", 0.1667, 0.5, 0.0708], ["C", 0.3333, 0.8333, 0.0708], ["C", 0.1667, 1.0, 0.0708], ["C", 0.3333, 0.3333, 0.0708], ["C", 0.5, 0.6667, 0.0708], ["C", 0.5, 0.1667, 0.0708], ["C", 0.6667, 0.5, 0.0708], ["C", 0.8333, 0.8333, 0.0708], ["C", 0.6667, 1.0, 0.0708], ["C", 0.8333, 0.3333, 0.0708], ["C", 0.0, 0.6667, 0.0708], ["C", 0.0, 0.1667, 0.0708], ["Si", 0.1667, 0.5, 0.1135], ["Si", 0.3333, 0.8333, 0.1135], ["Si", 0.1667, 1.0, 0.1135], ["Si", 0.3333, 0.3333, 0.1135], ["Si", 0.5, 0.6667, 0.1135], ["Si", 0.5, 0.1667, 0.1135], ["Si", 0.6667, 0.5, 0.1135], ["Si", 0.8333, 0.8333, 0.1135], ["Si", 0.6667, 1.0, 0.1135], ["Si", 0.8333, 0.3333, 0.1135], ["Si", 0.0, 0.6667, 0.1135], ["Si", 0.0, 0.1667, 0.1135], ["C", 0.1667, 0.6667, 0.1277], ["C", 0.3333, 0.0, 0.1277], ["C", 0.1667, 0.1667, 0.1277], ["C", 0.3333, 0.5, 0.1277], ["C", 0.5, 0.8333, 0.1277], ["C", 0.5, 0.3333, 0.1277], ["C", 0.6667, 0.6667, 0.1277], ["C", 0.8333, 0.0, 0.1277], ["C", 0.6667, 0.1667, 0.1277], ["C", 0.8333, 0.5, 0.1277], ["C", 0.0, 0.8333, 0.1277], ["C", 0.0, 0.3333, 0.1277], ["Si", 0.1667, 0.6667, 0.1702], ["Si", 0.3333, 0.0, 0.1702], ["Si", 0.1667, 0.1667, 0.1702], ["Si", 0.3333, 0.5, 0.1702], ["Si", 0.5, 0.8333, 0.1702], ["Si", 0.5, 0.3333, 0.1702], ["Si", 0.6667, 0.6667, 0.1702], ["Si", 0.8333, 0.0, 0.1702], ["Si", 0.6667, 0.1667, 0.1702], ["Si", 0.8333, 0.5, 0.1702], ["Si", 0.0, 0.8333, 0.1702], ["Si", 0.0, 0.3333, 0.1702], ["C", 1.0, 0.5, 0.1843], ["C", 0.1667, 0.8333, 0.1843], ["C", 0.0, 0.0, 0.1843], ["C", 0.1667, 0.3333, 0.1843], ["C", 0.3333, 0.6667, 0.1843], ["C", 0.3333, 0.1667, 0.1843], ["C", 0.5, 0.5, 0.1843], ["C", 0.6667, 0.8333, 0.1843], ["C", 0.5, 1.0, 0.1843], ["C", 0.6667, 0.3333, 0.1843], ["C", 0.8333, 0.6667, 0.1843], ["C", 0.8333, 0.1667, 0.1843], ["Si", 1.0, 0.5, 0.227], ["Si", 0.1667, 0.8333, 0.227], ["Si", 0.0, 0.0, 0.227], ["Si", 0.1667, 0.3333, 0.227], ["Si", 0.3333, 0.6667, 0.227], ["Si", 0.3333, 0.1667, 0.227], ["Si", 0.5, 0.5, 0.227], ["Si", 0.6667, 0.8333, 0.227], ["Si", 0.5, 1.0, 0.227], ["Si", 0.6667, 0.3333, 0.227], ["Si", 0.8333, 0.6667, 0.227], ["Si", 0.8333, 0.1667, 0.227], ["C", 0.1667, 0.6667, 0.2412], ["C", 0.3333, 0.0, 0.2412], ["C", 0.1667, 0.1667, 0.2412], ["C", 0.3333, 0.5, 0.2412], ["C", 0.5, 0.8333, 0.2412], ["C", 0.5, 0.3333, 0.2412], ["C", 0.6667, 0.6667, 0.2412], ["C", 0.8333, 0.0, 0.2412], ["C", 0.6667, 0.1667, 0.2412], ["C", 0.8333, 0.5, 0.2412], ["C", 0.0, 0.8333, 0.2412], ["C", 0.0, 0.3333, 0.2412], ["H", 0.1667, 0.6667, 0.2653], ["H", 0.3333, 0.0, 0.2653], ["H", 0.1667, 0.1667, 0.2653], ["H", 0.3333, 0.5, 0.2653], ["H", 0.5, 0.8333, 0.2653], ["H", 0.5, 0.3333, 0.2653], ["H", 0.6667, 0.6667, 0.2653], ["H", 0.8333, 0.0, 0.2653], ["H", 0.6667, 0.1667, 0.2653], ["H", 0.8333, 0.5, 0.2653], ["H", 0.0, 0.8333, 0.2653], ["H", 0.0, 0.3333, 0.2653], ["Zr", 0.3791, 0.1327, 0.7455], ["O", 0.8418, 0.676, 0.6536], ["O", 0.6442, 0.1243, 0.7811], ["O", 0.1661, 0.8375, 0.6538], ["O", 0.5771, 0.8104, 0.9009], ["Er", 0.1807, 0.4968, 0.6869], ["O", 0.418, 0.2578, 0.8971], ["O", 0.0173, 0.5069, 0.9623], ["O", 0.657, 0.3148, 0.8436], ["Zr", 0.7873, 0.3091, 0.6904], ["O", 0.0302, 0.0417, 0.8291], ["O", 0.2226, 0.6319, 0.7788], ["O", 0.7237, 0.4703, 0.7963], ["O", 0.6067, 0.5864, 0.9111], ["Zr", 0.4129, 0.5987, 0.7646], ["O", 0.9575, 0.464, 0.8306], ["O", 0.8045, 0.0094, 0.7667], ["O", 0.3071, 0.5277, 0.9124], ["O", 0.8427, 0.5106, 0.7074], ["O", 0.3486, 0.4703, 0.8017], ["O", 0.3805, 0.9448, 0.756], ["O", 0.8241, 0.1644, 0.8343], ["O", 0.6552, 0.3348, 0.656], ["Zr", 0.987, 0.6864, 0.6844], ["O", 0.0777, 0.3183, 0.7858], ["O", 0.0002, 0.0058, 0.9617], ["O", 0.4211, 0.2689, 0.779], ["O", 0.9946, 0.5089, 0.6558], ["Zr", 0.1597, 0.4976, 0.8184], ["Er", 0.0515, 0.8724, 0.8525], ["Zr", 0.7514, 0.513, 0.7499], ["Zr", 0.1679, 0.5947, 0.9278], ["O", 0.5171, 0.0187, 0.9605], ["Zr", 0.7772, 0.3123, 0.8057], ["O", 0.1186, 0.1949, 0.8976], ["Zr", 0.0116, 0.1648, 0.9359], ["O", 0.5009, 0.509, 0.965], ["O", 0.1678, 0.3358, 0.6552], ["Er", 0.6606, 0.9662, 0.8129], ["O", 0.5887, 0.5709, 0.7698], ["Er", 0.3185, 0.9889, 0.9279], ["O", 0.4936, 0.0013, 0.6535], ["Er", 0.9357, 0.2394, 0.7485], ["O", 0.7244, 0.3536, 0.9068], ["O", 0.0077, 0.0192, 0.6539], ["Er", 0.3262, 0.3875, 0.8764], ["O", 0.308, 0.0141, 0.7033], ["Er", 0.1952, 0.2059, 0.8011], ["O", 0.7272, 0.8345, 0.7156], ["Zr", 0.9603, 0.1346, 0.8624], ["Zr", 0.4533, 0.1475, 0.8626], ["O", 0.8461, 0.3861, 0.7619], ["O", 0.14, 0.3262, 0.8454], ["O", 0.488, 0.9876, 0.8412], ["O", 0.2534, 0.9785, 0.8766], ["Er", 0.9238, 0.9051, 0.7461], ["Zr", 0.5584, 0.6845, 0.6923], ["O", 0.6778, 0.3184, 0.9635], ["Zr", 0.8486, 0.4716, 0.8713], ["O", 0.0161, 0.8685, 0.7036], ["O", 0.5475, 0.5349, 0.8512], ["Er", 0.5515, 0.3797, 0.9336], ["Zr", 0.6974, 0.1724, 0.929], ["O", 0.1681, 0.6938, 0.7038], ["O", 0.3374, 0.6646, 0.9641], ["O", 0.8204, 0.1864, 0.6546], ["O", 0.4923, 0.8436, 0.7082], ["O", 0.3544, 0.1763, 0.9607], ["O", 0.3658, 0.2512, 0.8368], ["Zr", 0.346, 0.8672, 0.6841], ["O", 0.5979, 0.8037, 0.8457], ["O", 0.8811, 0.9195, 0.8763], ["O", 0.5889, 0.2738, 0.7186], ["O", 0.301, 0.7857, 0.9089], ["O", 0.8529, 0.6574, 0.8657], ["O", 0.0146, 0.1062, 0.7156], ["O", 0.8563, 0.1601, 0.9051], ["O", 0.3224, 0.2533, 0.7133], ["Zr", 0.5983, 0.9701, 0.7456], ["O", 0.5018, 0.5126, 0.6562], ["Zr", 0.5017, 0.3526, 0.6868], ["O", 0.2915, 0.6431, 0.8486], ["O", 0.6125, 0.5396, 0.7101], ["Zr", 0.4322, 0.8231, 0.8705], ["O", 0.1734, 0.8256, 0.9611], ["O", 0.1653, 0.0189, 0.7623], ["O", 0.1515, 0.3249, 0.9625], ["O", 0.9392, 0.7036, 0.757], ["Er", 0.8295, 0.0179, 0.6825], ["Zr", 0.5035, 0.6738, 0.9359], ["O", 0.0243, 0.5242, 0.8947], ["O", 0.6631, 0.8288, 0.655], ["O", 0.3414, 0.6812, 0.6558], ["Zr", 0.6897, 0.7261, 0.8746], ["O", 0.6592, 0.821, 0.9638], ["O", 0.5298, 0.8036, 0.7751], ["O", 0.7361, 0.1215, 0.7144], ["O", 0.9798, 0.356, 0.7068], ["O", 0.135, 0.818, 0.812], ["Zr", 0.1661, 0.7911, 0.7718], ["O", 0.8377, 0.1641, 0.9634], ["Zr", 0.1614, 0.0765, 0.6888], ["Zr", 0.5321, 0.4396, 0.8116], ["O", 0.3701, 0.5613, 0.7192], ["O", 0.3331, 0.1862, 0.6549], ["O", 0.5268, 0.0671, 0.9006]]}, "structure_after_r2scan": {"lattice_angstrom": [[9.228, 5.328, 0.0], [-9.228, 5.328, 0.0], [0.0, 0.0, 44.375]], "sites_fractional": [["Si", 0.9981, 0.5012, 0.6184], ["Si", 0.1654, 0.8353, 0.6169], ["Si", 0.0009, 0.0037, 0.6169], ["Si", 0.1657, 0.3339, 0.6188], ["Si", 0.3338, 0.669, 0.6181], ["Si", 0.3317, 0.1697, 0.6178], ["Si", 0.4985, 0.5028, 0.6185], ["Si", 0.6641, 0.8323, 0.6177], ["Si", 0.4986, 0.0015, 0.6174], ["Si", 0.6638, 0.3342, 0.6184], ["Si", 0.8326, 0.6683, 0.6174], ["Si", 0.8306, 0.1719, 0.6176], ["C", 0.1659, 0.6676, 0.604], ["C", 0.3322, 0.0027, 0.6036], ["C", 0.1664, 0.1689, 0.6032], ["C", 0.3326, 0.5018, 0.6042], ["C", 0.4995, 0.8345, 0.6035], ["C", 0.499, 0.3361, 0.6043], ["C", 0.6653, 0.6672, 0.6038], ["C", 0.8314, 0.0023, 0.6046], ["C", 0.6643, 0.1691, 0.6035], ["C", 0.8313, 0.4999, 0.604], ["C", 0.9991, 0.8357, 0.6033], ["C", 0.9994, 0.3354, 0.604], ["Si", 0.1665, 0.6664, 0.5612], ["Si", 0.3329, 0.0006, 0.561], ["Si", 0.1668, 0.1671, 0.5609], ["Si", 0.3332, 0.5003, 0.5614], ["Si", 0.4998, 0.8331, 0.561], ["Si", 0.4999, 0.3339, 0.5613], ["Si", 0.6661, 0.6664, 0.5611], ["Si", 0.8328, 0.0004, 0.5612], ["Si", 0.6662, 0.1673, 0.561], ["Si", 0.8328, 0.4994, 0.5612], ["Si", 1.0, 0.8338, 0.5608], ["Si", 1.0, 0.3338, 0.5613], ["C", 0.1667, 0.5, 0.5468], ["C", 0.3333, 0.8333, 0.5468], ["C", 0.1667, 1.0, 0.5468], ["C", 0.3333, 0.3333, 0.5468], ["C", 0.5, 0.6667, 0.5468], ["C", 0.5, 0.1667, 0.5468], ["C", 0.6667, 0.5, 0.5468], ["C", 0.8333, 0.8333, 0.5468], ["C", 0.6667, 1.0, 0.5468], ["C", 0.8333, 0.3333, 0.5468], ["C", 0.0, 0.6667, 0.5468], ["C", 0.0, 0.1667, 0.5468], ["Si", 0.1667, 0.5, 0.5041], ["Si", 0.3333, 0.8333, 0.5041], ["Si", 0.1667, 1.0, 0.5041], ["Si", 0.3333, 0.3333, 0.5041], ["Si", 0.5, 0.6667, 0.5041], ["Si", 0.5, 0.1667, 0.5041], ["Si", 0.6667, 0.5, 0.5041], ["Si", 0.8333, 0.8333, 0.5041], ["Si", 0.6667, 1.0, 0.5041], ["Si", 0.8333, 0.3333, 0.5041], ["Si", 0.0, 0.6667, 0.5041], ["Si", 0.0, 0.1667, 0.5041], ["C", 0.1667, 0.6667, 0.4899], ["C", 0.3333, 0.0, 0.4899], ["C", 0.1667, 0.1667, 0.4899], ["C", 0.3333, 0.5, 0.4899], ["C", 0.5, 0.8333, 0.4899], ["C", 0.5, 0.3333, 0.4899], ["C", 0.6667, 0.6667, 0.4899], ["C", 0.8333, 0.0, 0.4899], ["C", 0.6667, 0.1667, 0.4899], ["C", 0.8333, 0.5, 0.4899], ["C", 0.0, 0.8333, 0.4899], ["C", 0.0, 0.3333, 0.4899], ["Si", 0.1667, 0.6667, 0.4473], ["Si", 0.3333, 0.0, 0.4473], ["Si", 0.1667, 0.1667, 0.4473], ["Si", 0.3333, 0.5, 0.4473], ["Si", 0.5, 0.8333, 0.4473], ["Si", 0.5, 0.3333, 0.4473], ["Si", 0.6667, 0.6667, 0.4473], ["Si", 0.8333, 0.0, 0.4473], ["Si", 0.6667, 0.1667, 0.4473], ["Si", 0.8333, 0.5, 0.4473], ["Si", 0.0, 0.8333, 0.4473], ["Si", 0.0, 0.3333, 0.4473], ["C", 1.0, 0.5, 0.4333], ["C", 0.1667, 0.8333, 0.4333], ["C", 0.0, 0.0, 0.4333], ["C", 0.1667, 0.3333, 0.4333], ["C", 0.3333, 0.6667, 0.4333], ["C", 0.3333, 0.1667, 0.4333], ["C", 0.5, 0.5, 0.4333], ["C", 0.6667, 0.8333, 0.4333], ["C", 0.5, 1.0, 0.4333], ["C", 0.6667, 0.3333, 0.4333], ["C", 0.8333, 0.6667, 0.4333], ["C", 0.8333, 0.1667, 0.4333], ["Si", 1.0, 0.5, 0.3906], ["Si", 0.1667, 0.8333, 0.3906], ["Si", 0.0, 0.0, 0.3906], ["Si", 0.1667, 0.3333, 0.3906], ["Si", 0.3333, 0.6667, 0.3906], ["Si", 0.3333, 0.1667, 0.3906], ["Si", 0.5, 0.5, 0.3906], ["Si", 0.6667, 0.8333, 0.3906], ["Si", 0.5, 1.0, 0.3906], ["Si", 0.6667, 0.3333, 0.3906], ["Si", 0.8333, 0.6667, 0.3906], ["Si", 0.8333, 0.1667, 0.3906], ["C", 0.1667, 0.6667, 0.3764], ["C", 0.3333, 0.0, 0.3764], ["C", 0.1667, 0.1667, 0.3764], ["C", 0.3333, 0.5, 0.3764], ["C", 0.5, 0.8333, 0.3764], ["C", 0.5, 0.3333, 0.3764], ["C", 0.6667, 0.6667, 0.3764], ["C", 0.8333, 0.0, 0.3764], ["C", 0.6667, 0.1667, 0.3764], ["C", 0.8333, 0.5, 0.3764], ["C", 0.0, 0.8333, 0.3764], ["C", 0.0, 0.3333, 0.3764], ["H", 0.1667, 0.6667, 0.3523], ["H", 0.3333, 0.0, 0.3523], ["H", 0.1667, 0.1667, 0.3523], ["H", 0.3333, 0.5, 0.3523], ["H", 0.5, 0.8333, 0.3523], ["H", 0.5, 0.3333, 0.3523], ["H", 0.6667, 0.6667, 0.3523], ["H", 0.8333, 0.0, 0.3523], ["H", 0.6667, 0.1667, 0.3523], ["H", 0.8333, 0.5, 0.3523], ["H", 0.0, 0.8333, 0.3523], ["H", 0.0, 0.3333, 0.3523], ["Si", 0.0062, 0.5003, 0.9982], ["Si", 0.1702, 0.8306, 0.998], ["Si", 0.9999, 0.9988, 0.9989], ["Si", 0.1641, 0.33, 0.9988], ["Si", 0.3342, 0.6643, 0.0001], ["Si", 0.3366, 0.164, 0.9971], ["Si", 0.4981, 0.4942, 0.0015], ["Si", 0.6667, 0.8322, 0.9998], ["Si", 0.5019, 0.9992, 0.9978], ["Si", 0.6673, 0.3258, 0.9996], ["Si", 0.8337, 0.6646, 0.0074], ["Si", 0.8338, 0.1647, 0.0004], ["C", 0.1684, 0.6657, 0.0139], ["C", 0.3347, 0.9983, 0.0129], ["C", 0.1688, 0.1647, 0.0125], ["C", 0.3318, 0.496, 0.0141], ["C", 0.5005, 0.8325, 0.0136], ["C", 0.5018, 0.3296, 0.0138], ["C", 0.6662, 0.6644, 0.0147], ["C", 0.8341, 0.9976, 0.0139], ["C", 0.6674, 0.1627, 0.0143], ["C", 0.8352, 0.4972, 0.0128], ["C", 0.002, 0.8325, 0.0131], ["C", 1.0, 0.3322, 0.0139], ["Si", 0.1676, 0.6667, 0.0562], ["Si", 0.334, 0.9997, 0.0557], ["Si", 0.1673, 0.1667, 0.0557], ["Si", 0.332, 0.4985, 0.0565], ["Si", 0.4998, 0.834, 0.0562], ["Si", 0.4994, 0.3314, 0.0563], ["Si", 0.6662, 0.6665, 0.0576], ["Si", 0.8334, 0.0001, 0.0564], ["Si", 0.6659, 0.1652, 0.0565], ["Si", 0.8337, 0.4988, 0.057], ["Si", 0.0011, 0.8341, 0.057], ["Si", 0.0005, 0.3334, 0.0563], ["C", 0.1667, 0.5, 0.0708], ["C", 0.3333, 0.8333, 0.0708], ["C", 0.1667, 1.0, 0.0708], ["C", 0.3333, 0.3333, 0.0708], ["C", 0.5, 0.6667, 0.0708], ["C", 0.5, 0.1667, 0.0708], ["C", 0.6667, 0.5, 0.0708], ["C", 0.8333, 0.8333, 0.0708], ["C", 0.6667, 1.0, 0.0708], ["C", 0.8333, 0.3333, 0.0708], ["C", 0.0, 0.6667, 0.0708], ["C", 0.0, 0.1667, 0.0708], ["Si", 0.1667, 0.5, 0.1135], ["Si", 0.3333, 0.8333, 0.1135], ["Si", 0.1667, 1.0, 0.1135], ["Si", 0.3333, 0.3333, 0.1135], ["Si", 0.5, 0.6667, 0.1135], ["Si", 0.5, 0.1667, 0.1135], ["Si", 0.6667, 0.5, 0.1135], ["Si", 0.8333, 0.8333, 0.1135], ["Si", 0.6667, 1.0, 0.1135], ["Si", 0.8333, 0.3333, 0.1135], ["Si", 0.0, 0.6667, 0.1135], ["Si", 0.0, 0.1667, 0.1135], ["C", 0.1667, 0.6667, 0.1277], ["C", 0.3333, 0.0, 0.1277], ["C", 0.1667, 0.1667, 0.1277], ["C", 0.3333, 0.5, 0.1277], ["C", 0.5, 0.8333, 0.1277], ["C", 0.5, 0.3333, 0.1277], ["C", 0.6667, 0.6667, 0.1277], ["C", 0.8333, 0.0, 0.1277], ["C", 0.6667, 0.1667, 0.1277], ["C", 0.8333, 0.5, 0.1277], ["C", 0.0, 0.8333, 0.1277], ["C", 0.0, 0.3333, 0.1277], ["Si", 0.1667, 0.6667, 0.1702], ["Si", 0.3333, 0.0, 0.1702], ["Si", 0.1667, 0.1667, 0.1702], ["Si", 0.3333, 0.5, 0.1702], ["Si", 0.5, 0.8333, 0.1702], ["Si", 0.5, 0.3333, 0.1702], ["Si", 0.6667, 0.6667, 0.1702], ["Si", 0.8333, 0.0, 0.1702], ["Si", 0.6667, 0.1667, 0.1702], ["Si", 0.8333, 0.5, 0.1702], ["Si", 0.0, 0.8333, 0.1702], ["Si", 0.0, 0.3333, 0.1702], ["C", 1.0, 0.5, 0.1843], ["C", 0.1667, 0.8333, 0.1843], ["C", 0.0, 0.0, 0.1843], ["C", 0.1667, 0.3333, 0.1843], ["C", 0.3333, 0.6667, 0.1843], ["C", 0.3333, 0.1667, 0.1843], ["C", 0.5, 0.5, 0.1843], ["C", 0.6667, 0.8333, 0.1843], ["C", 0.5, 1.0, 0.1843], ["C", 0.6667, 0.3333, 0.1843], ["C", 0.8333, 0.6667, 0.1843], ["C", 0.8333, 0.1667, 0.1843], ["Si", 1.0, 0.5, 0.227], ["Si", 0.1667, 0.8333, 0.227], ["Si", 0.0, 0.0, 0.227], ["Si", 0.1667, 0.3333, 0.227], ["Si", 0.3333, 0.6667, 0.227], ["Si", 0.3333, 0.1667, 0.227], ["Si", 0.5, 0.5, 0.227], ["Si", 0.6667, 0.8333, 0.227], ["Si", 0.5, 1.0, 0.227], ["Si", 0.6667, 0.3333, 0.227], ["Si", 0.8333, 0.6667, 0.227], ["Si", 0.8333, 0.1667, 0.227], ["C", 0.1667, 0.6667, 0.2412], ["C", 0.3333, 0.0, 0.2412], ["C", 0.1667, 0.1667, 0.2412], ["C", 0.3333, 0.5, 0.2412], ["C", 0.5, 0.8333, 0.2412], ["C", 0.5, 0.3333, 0.2412], ["C", 0.6667, 0.6667, 0.2412], ["C", 0.8333, 0.0, 0.2412], ["C", 0.6667, 0.1667, 0.2412], ["C", 0.8333, 0.5, 0.2412], ["C", 0.0, 0.8333, 0.2412], ["C", 0.0, 0.3333, 0.2412], ["H", 0.1667, 0.6667, 0.2653], ["H", 0.3333, 0.0, 0.2653], ["H", 0.1667, 0.1667, 0.2653], ["H", 0.3333, 0.5, 0.2653], ["H", 0.5, 0.8333, 0.2653], ["H", 0.5, 0.3333, 0.2653], ["H", 0.6667, 0.6667, 0.2653], ["H", 0.8333, 0.0, 0.2653], ["H", 0.6667, 0.1667, 0.2653], ["H", 0.8333, 0.5, 0.2653], ["H", 0.0, 0.8333, 0.2653], ["H", 0.0, 0.3333, 0.2653], ["Zr", 0.3712, 0.1122, 0.7461], ["O", 0.8406, 0.6708, 0.6538], ["O", 0.6301, 0.0984, 0.7808], ["O", 0.1646, 0.8335, 0.6541], ["O", 0.5709, 0.7899, 0.9003], ["Er", 0.1792, 0.4914, 0.6866], ["O", 0.4103, 0.2404, 0.8969], ["O", 0.0179, 0.5063, 0.962], ["O", 0.6511, 0.2881, 0.8435], ["Zr", 0.788, 0.2997, 0.6904], ["O", 0.0307, 0.0193, 0.8291], ["O", 0.2163, 0.6097, 0.7786], ["O", 0.7146, 0.4439, 0.7955], ["O", 0.6178, 0.5779, 0.9126], ["Zr", 0.407, 0.5776, 0.7642], ["O", 0.9493, 0.4345, 0.8301], ["O", 0.8039, 0.9973, 0.7661], ["O", 0.3127, 0.5086, 0.9118], ["O", 0.843, 0.4998, 0.7073], ["O", 0.3451, 0.4519, 0.8021], ["O", 0.3672, 0.922, 0.7557], ["O", 0.815, 0.1327, 0.8329], ["O", 0.6551, 0.329, 0.6563], ["Zr", 0.9845, 0.677, 0.6842], ["O", 0.0798, 0.2986, 0.7842], ["O", 0.9963, 0.0003, 0.962], ["O", 0.4116, 0.2464, 0.7801], ["O", 0.9956, 0.504, 0.6558], ["Zr", 0.1531, 0.4731, 0.8175], ["Er", 0.0474, 0.8495, 0.8517], ["Zr", 0.7438, 0.4935, 0.7494], ["Zr", 0.1642, 0.5654, 0.927], ["O", 0.511, 0.0104, 0.9606], ["Zr", 0.7688, 0.2871, 0.8044], ["O", 0.1091, 0.1806, 0.8972], ["Zr", 0.0035, 0.1541, 0.9356], ["O", 0.5021, 0.4978, 0.9649], ["O", 0.1676, 0.3345, 0.6551], ["Er", 0.6396, 0.9413, 0.8132], ["O", 0.5815, 0.5477, 0.7695], ["Er", 0.3119, 0.9722, 0.9279], ["O", 0.4915, 0.9954, 0.6538], ["Er", 0.939, 0.2246, 0.7471], ["O", 0.7119, 0.3322, 0.9061], ["O", 0.0056, 0.0146, 0.6541], ["Er", 0.3151, 0.3615, 0.8753], ["O", 0.3073, 0.0051, 0.7033], ["Er", 0.1902, 0.1858, 0.8012], ["O", 0.7252, 0.8306, 0.7158], ["Zr", 0.9525, 0.1075, 0.8611], ["Zr", 0.4458, 0.1275, 0.8629], ["O", 0.8429, 0.3628, 0.7615], ["O", 0.1333, 0.2995, 0.8438], ["O", 0.477, 0.9617, 0.8418], ["O", 0.2445, 0.9587, 0.8769], ["Er", 0.9232, 0.8932, 0.7453], ["Zr", 0.5571, 0.6764, 0.6918], ["O", 0.6733, 0.3139, 0.9631], ["Zr", 0.8429, 0.4453, 0.8706], ["O", 0.0146, 0.8594, 0.7036], ["O", 0.5414, 0.5097, 0.8521], ["Er", 0.545, 0.365, 0.9328], ["Zr", 0.6886, 0.1553, 0.9288], ["O", 0.1658, 0.6845, 0.7039], ["O", 0.337, 0.6557, 0.9633], ["O", 0.8207, 0.1778, 0.6548], ["O", 0.4896, 0.8312, 0.7078], ["O", 0.353, 0.1684, 0.9603], ["O", 0.3591, 0.2309, 0.8371], ["Zr", 0.3449, 0.8581, 0.6838], ["O", 0.5908, 0.7806, 0.8453], ["O", 0.8771, 0.8949, 0.8753], ["O", 0.5899, 0.2698, 0.7193], ["O", 0.2856, 0.7608, 0.9089], ["O", 0.8532, 0.6342, 0.8652], ["O", 0.0098, 0.0936, 0.7155], ["O", 0.8416, 0.1335, 0.9051], ["O", 0.3204, 0.2415, 0.7138], ["Zr", 0.6053, 0.9519, 0.745], ["O", 0.5006, 0.5064, 0.6563], ["Zr", 0.4998, 0.3438, 0.687], ["O", 0.2821, 0.6162, 0.8489], ["O", 0.6138, 0.5335, 0.7097], ["Zr", 0.4214, 0.7959, 0.8708], ["O", 0.17, 0.8304, 0.9619], ["O", 0.1579, 0.0059, 0.762], ["O", 0.1452, 0.3214, 0.9616], ["O", 0.9296, 0.6877, 0.7564], ["Er", 0.8293, 0.0103, 0.6821], ["Zr", 0.5056, 0.6606, 0.9362], ["O", 0.0143, 0.4811, 0.895], ["O", 0.6636, 0.8256, 0.6551], ["O", 0.3378, 0.6745, 0.6558], ["Zr", 0.6848, 0.7025, 0.8742], ["O", 0.6568, 0.8144, 0.9636], ["O", 0.5265, 0.7828, 0.7745], ["O", 0.7363, 0.1112, 0.7142], ["O", 0.9816, 0.3457, 0.7065], ["O", 0.1271, 0.7952, 0.8112], ["Zr", 0.1584, 0.7675, 0.7708], ["O", 0.8348, 0.1603, 0.9632], ["Zr", 0.1605, 0.0676, 0.6887], ["Zr", 0.5244, 0.4172, 0.8114], ["O", 0.3669, 0.5487, 0.7184], ["O", 0.3318, 0.1806, 0.6552], ["O", 0.5156, 0.0455, 0.901]]}, "definitions": "The barrier for holes is the channel's valence edge less the insulator's, and that for electrons is the insulator's conduction edge less the channel's. By our own rule, the glass's valence edge passes over one filled level for every 20 anions, which in oxides usually puts it 0.2 to 0.7 eV under the highest, and with nitrogen can put it further. Its conduction edge passes over up to as many empty levels that are spread over fewer than ten atoms.", "run_times": ["r²SCAN and HSE06 on the channel's crystal in our DFT code (8 atoms): 8 s on 16 vCPUs (Intel Xeon).", "melt, quench and vibrations of the glass with PET-MAD, 6 runs (97 atoms): 1,962 to 2,021 s each on 4 vCPUs (AMD EPYC).", "r²SCAN relaxation of the glass in our DFT code, 6 runs (97 atoms): 93 to 653 s each on 16 vCPUs (AMD EPYC, Intel Xeon).", "levels of the glass in our DFT code, once with HSE06 and twice with dielectric-dependent PBE0, 6 runs (97 atoms): 244 to 417 s each on 16 vCPUs (AMD EPYC, Intel Xeon).", "melt and quench of the insulator on the channel with PET-MAD, 10 runs (274 atoms): 633 to 9,001 s each on 16 vCPUs (AMD EPYC, Intel Xeon).", "r²SCAN relaxation of the stack in our DFT code, 10 runs (370 atoms): 206 to 594 s each on 16 vCPUs (AMD EPYC, Intel Xeon)."]}